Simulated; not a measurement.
{"formula": "Ca2MgBi2", "space_group": "Cmc2_1", "property": "Seebeck coefficient against doping and temperature", "of": {"carriers": "electrons"}, "method": {"name": "Boltzmann equation at a constant relaxation time, on r²SCAN's bands with spin–orbit coupling and without rVV10", "program": "The DFT code and BoltzTraP2 26.3.1", "known_error": "In our tests on 18 doped crystals with gaps under 1 eV in r²SCAN, it missed 76 measured coefficients by 24 μV/K in the median, and nine in ten by under 100. Our checks add no k-points between the lines that a note describes, so a value can occasionally be off by several times what they show, above all where many bands cross near an edge, as in a supercell."}, "notes": ["Each mass is that of one parabolic band with as many electrons and the same conductivity or Seebeck coefficient. Those are of the electrons alone, and count the undoped crystal's own among them.", "The values without an axis are for grains of all orientations side by side.", "While one sign of carrier conducts, the coefficient depends on how the relaxation time changes with energy, and not on its length. The second set of values has scattering in proportion to the density of states, which in doped crystals missed measurements by more, nearly always falling short, and sometimes had the wrong sign.", "The highest power factor is sought among the dopings of 10¹⁷ to 10²¹ per cm³ that give the coefficient the carriers' own sign, and leave the Fermi level within 0.5 eV of the gap.", "Doping only moves the Fermi level in the static crystal's bands, which is crude at 10²¹ per cm³. Phonon drag and polarons are left out, and whether the crystal can be so doped or so heated isn't calculated.", "The remaining notes are on the crystal's structure and ground state.", "The ground state's two gaps alone don't show whether spin–orbit coupling has inverted the bands.", "Without spin–orbit coupling, the gap in r²SCAN+rVV10 of a compound of Pb, Bi or Po can be far wider than the real one, as it is in PbTe and Bi₂Te₃.", "With spin–orbit coupling a gap in r²SCAN+rVV10 is usually too narrow, unless the bands are inverted, so it needn't be nearer the real one than the gap without."], "caution": "Some of these results are doubtful; see the notes after them.", "structure": {"cell": {"a": 4.726, "b": 17.624, "c": 7.444}, "sites": [["Ca", "4a", 0, 0.023, 0], ["Ca", "4a", 0, 0.1982, 0.3198], ["Mg", "4a", 0, 0.401, 0.1697], ["Bi", "4a", 0, 0.178, 0.7752], ["Bi", "4a", 0, 0.433, 0.7798]], "relaxed_in": "r²SCAN+rVV10", "starting_structure": "a calculated one from the Open Quantum Materials Database"}, "values": {"net_doping_per_cm3": [1e+18, 1e+19, 1e+20, 1e+21], "seebeck_coefficient_microvolt_per_K": {"300 K": [-316, -200, -62, null], "600 K": [-42, -217, -115, null], "900 K": [-30, -117, -155, null]}, "seebeck_coefficient_with_scattering_by_density_of_states_microvolt_per_K": {"300 K": [null, -157, -36, null], "600 K": [78, -99, -72, null], "900 K": [41, -9, -90, null]}, "seebeck_coefficient_by_axis_microvolt_per_K": {"a": {"300 K": [-374, -200, -62, null], "600 K": [-250, -264, -114, null], "900 K": [-193, -230, -155, null]}, "b": {"300 K": [-236, -202, -66, null], "600 K": [102, -151, -121, null], "900 K": [99, 7, -161, null]}, "c": {"300 K": [-120, -198, -63, null], "600 K": [167, -72, -116, null], "900 K": [138, 72, -150, null]}}, "conductivity_over_relaxation_time_1e18_per_ohm_m_s": {"300 K": [0.1, 0.9, 8.2, null], "600 K": [0.59, 1.0, 7.9, null], "900 K": [1.6, 1.8, 7.4, null]}, "conductivity_over_relaxation_time_by_axis_1e18_per_ohm_m_s": {"a": {"300 K": [0.22, 2.1, 18, null], "600 K": [0.83, 2.1, 18, null], "900 K": [2.4, 3.2, 16, null]}, "b": {"300 K": [0.039, 0.31, 3.0, null], "600 K": [0.35, 0.4, 2.9, null], "900 K": [1.0, 0.93, 2.8, null]}, "c": {"300 K": [0.05, 0.34, 3.1, null], "600 K": [0.59, 0.5, 3.0, null], "900 K": [1.5, 1.3, 2.9, null]}}, "undoped_seebeck_coefficient_microvolt_per_K": {"300 K": 60, "600 K": -1, "900 K": -19}, "undoped_seebeck_coefficient_with_scattering_by_density_of_states_microvolt_per_K": {"300 K": 222, "600 K": 97, "900 K": 46}, "undoped_seebeck_coefficient_by_axis_microvolt_per_K": {"a": {"300 K": -318, "600 K": -228, "900 K": -186}, "b": {"300 K": null, "600 K": 134, "900 K": 108}, "c": {"300 K": 297, "600 K": 184, "900 K": 143}}, "undoped_conductivity_over_relaxation_time_1e18_per_ohm_m_s": {"300 K": 0.058, "600 K": 0.59, "900 K": 1.6}, "undoped_conductivity_over_relaxation_time_by_axis_1e18_per_ohm_m_s": {"a": {"300 K": 0.062, "600 K": 0.75, "900 K": 2.3}, "b": {"300 K": null, "600 K": 0.37, "900 K": 1.0}, "c": {"300 K": 0.074, "600 K": 0.65, "900 K": 1.6}}, "undoped_carriers_of_each_sign_per_cm3": {"300 K": 2.4e+17, "600 K": 3e+18, "900 K": 1e+19}, "fermi_level_above_the_conduction_band_bottom_eV": {"300 K": [-0.05, 0.02, 0.16, null], "600 K": [-0.09, -0.03, 0.15, null], "900 K": [-0.11, -0.07, 0.12, null]}, "conductivity_mass_in_electron_masses": {"300 K": [0.31, 0.31, 0.34, null], "600 K": [0.33, 0.33, 0.36, null], "900 K": [0.36, 0.36, 0.39, null]}, "seebeck_mass_in_electron_masses": {"300 K": [0.45, 0.45, 0.46, null], "600 K": [0.45, 0.46, 0.46, null], "900 K": [0.47, 0.47, 0.49, null]}, "highest_power_factor_over_relaxation_time_1e10_W_per_m_K2_s": {"300 K": 4.0, "600 K": 11, "900 K": null}, "doping_at_that_power_factor_per_cm3": {"300 K": 2e+19, "600 K": 7e+19, "900 K": null}, "seebeck_coefficient_at_that_power_factor_microvolt_per_K": {"300 K": -138, "600 K": -134, "900 K": null}, "gap_of_these_bands_eV": 0.15}, "ground_state": {"method": "r²SCAN+rVV10", "program": "dft", "energy_above_hull_meV_per_atom": 0, "magnetic_order": "none"}, "notes_on_the_results": {"notes": ["The undoped crystal's own electrons and holes change the coefficient by 10 μV/K or more up to 10¹⁸ per cm³ at 300 K, up to 10¹⁹ at 600 K and up to 10¹⁹ at 900 K, and the second set's often at heavier doping and lower temperature too. Those values hang on the gap, and on giving electrons and holes the same relaxation time. r²SCAN usually makes a gap too narrow. HSE06 gives these bands a gap of 0.20 eV.", "The bands have a gap of 0.15 eV, against a gap of 0.62 eV without spin–orbit coupling.", "Within 0.3 eV of their bottom, the conduction bands have minima at the zone-boundary point k = (0, 1, 0) (one valley). Here k is in the reciprocal axes of the conventional cell. Valleys with a barrier of under 15 meV between them count as one. Where two bands cross, the interpolation can make the crossing look like a valley.", "The sums count the calculated bands' states within 1.2 eV of the band edges, with BoltzTraP2's limit on the Fermi function's argument (fd._FD_XMAX) set to 60. For the second set, our script finds the mean squared velocity at each energy in bins of 0.005 meV, on up to eight randomly shifted k-meshes.", "BoltzTraP2 interpolated the bands from 391 k-points that symmetry leaves distinct, and misses further points near the edges by about 1 meV. The crystal's lattice planes lie up to 8.8 Å apart, so each k-point near a band edge was put on a line of 16 across the zone, at right angles to those planes. As a check, the sums were repeated with lines of half as many, and with a Fourier series that is smoother from one line to the next, and on a coarser mesh of the interpolated bands, each time with other random shifts. That changes the given tables of Seebeck coefficients and conductivities by 5% or less, with a coefficient's size taken as at least 86 μV/K and at most 500. Any that it changes by over 5%, or doesn't give, is null, as is an axis's coefficient wherever its conductivity is. So is any mass or power factor that rests on one, or itself changes by over 10%, or whose best doping isn't settled.", "The undoped values hang on the gap, and the coefficient above all on the assumption that electrons and holes have the same relaxation time. At 600 and 900 K the two sets disagree even in its sign, so the bands alone don't settle it.", "A Seebeck coefficient is also null where the Fermi level would lie over 0.5 eV beyond the gap, which wasn't calculated."]}, "run_times": {"this_property": ["r²SCAN single point, 2 runs (10 atoms): 10 s (36 k-points) and 19 s (144 k-points) on 4 vCPUs (AMD EPYC).", "r²SCAN single point with band energies (10 atoms, 120 k-points, bands at 102 k-points): 20 s on 16 vCPUs (AMD EPYC).", "r²SCAN single point with band energies, 2 runs (10 atoms, 120 k-points): 25 s (bands at 14 k-points) and 26 s (bands at 24 k-points) on 4 vCPUs (AMD EPYC).", "r²SCAN+SOC single point with band energies, 4 runs (10 atoms, 60 k-points): from 18 s (bands at 19 k-points) to 41 s (bands at 65 k-points) on 16 vCPUs (AMD EPYC), summing to 2.0 min.", "r²SCAN+SOC single point with band energies, 2 runs (10 atoms, 60 k-points): 6.8 min (bands at 141 k-points) and 6.9 min (bands at 142 k-points) on 16 vCPUs (Intel Xeon).", "BoltzTraP2, band interpolation and Boltzmann transport, 4 runs (10 atoms, 12 bands): from 18 s to 41 s (both of those: 391 irreducible k-points) on 4 vCPUs (AMD EPYC), summing to 2.0 min.", "BoltzTraP2, band interpolation and search for valleys (10 atoms, 12 bands, 114 irreducible k-points): 6 s on 4 vCPUs (AMD EPYC).", "Together these used 4.5 vCPU-hours."]}}